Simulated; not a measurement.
{"title": "HF turning NH₂ into NH₃, on GaN(10-10), with one NH₂ on each top Ga and one H on each top N", "sort": "an anion's removal by an acid", "process": "chemical etching, by neutral molecules or atoms in a vacuum, with no ions, light or solvent", "equation": "*Ga + *NH₂ + HF(g) → *Ga–F + NH₃(g)", "notation": "A star marks an atom that is bound to the rest of the solid, a dot a dangling bond, and (g) one molecule or atom in the gas.", "surface": "GaN(10-10), with one NH₂ on each top Ga and one H on each top N.", "molecules": ["HF, hydrogen fluoride"], "series": [{"series": "A molecule parts over two of the surface's atoms (the proton's relay: none; the surface: GaN(10-10), with one NH₂ on each top Ga and one H on each top N; the atoms to which its halves are drawn: Ga and NH₂)", "what_changes": "the etchant", "here": "HF"}, {"series": "A molecule parts over two of the surface's atoms (the etchant: HF; the surface: GaN(10-10), with one NH₂ on each top Ga and one H on each top N; the atoms to which its halves are drawn: Ga and NH₂)", "what_changes": "the proton's relay", "here": "none"}, {"series": "A molecule parts over two of the surface's atoms (the etchant: HF; the proton's relay: none; the atoms to which its halves are drawn: a cation and NH₂)", "what_changes": "the surface and its site", "here": "GaN(10-10), with one NH₂ on each top Ga and one H on each top N; Ga and NH₂"}], "method": {"slab": "The slab was cut from the bulk crystal, with 4 bilayers and the same ending on its back. That and the lowest 2 bilayers are held. The best arrangements from annealing with the learned potential PET-MAD-S were at most 0.01 eV lower in DFT. For this record DFT relaxed all but the 72 held atoms of the slab's 144 (Ga₄₈N₆₀H₃₆), in a periodic cell of 10.85 by 10.35 Å at 118° (0.99 nm²) that is 27.5 Å high. The cell's sides and the held atoms' places were set beforehand, with our DFT code, another plane-wave PAW code.", "dft": "Plane-wave PAW DFT in VASP 6.6.1, with a cutoff of 500 eV, the Γ point alone, Gaussian smearing of 0.01 eV and a dipole correction. Each gas is one molecule in a box, at the same cutoff. The PAW datasets are VASP's F_GW_new, Ga_d, H_GW and N_GW_new, whose projectors are applied in real space on slabs. Structures were converged on r²SCAN+rVV10's own forces, to 0.03 eV/Å unless a doubt says otherwise, by our optimiser, in which a learned potential only chooses the next point. Each energy is then a single point from a fresh start, with its total moment held at a whole number. Where a closed shell on a slab had orbitals that polarise easily, or a narrow gap, a start with opposed moments was tried too, and a triplet if that won, if the gap was narrow or, in r²SCAN+rVV10, if one atom had filled and empty levels close together. A molecule with a small gap was tried at other total moments. Other methods began from r²SCAN+rVV10's moments, and on a slab kept an open shell's total. The lowest state is given, and that search can miss a lower one. The values in HSE06-D3(BJ), rev-vdW-DF2 and RPBE are such single points on r²SCAN+rVV10's structures, and not those methods' own minima or saddles. RPBE has no dispersion term, so can put a state that dispersion binds, as it does a large adsorbed molecule, far too high. Short launches in RPBE start each run, seed its spins, and print the charges of r²SCAN+rVV10's orbitals, which they then hold still. Their energies and forces, of which VASP can warn, aren't used. HSE06's exact exchange is on VASP's coarser grid (PRECFOCK = Fast), which by an estimate puts about 1% of such cases off by 0.02 to 0.05 eV, or over 10% of a small value.", "search": "Paths were searched with the potential PET-MAD (PET-MAD-S 1.6, learned from r²SCAN without spin), with D3(BJ) added. From 3 choices of reacting atoms it relaxed 170 poses with the bonds half made, tried to climb from 21 of them to saddles, and drove the bonds from 16 other starts, and found 17 paths, repeats included. The choices were of these sorts: over two bonded atoms; over two atoms that aren't bonded. 5 of the lowest paths were then tried in DFT. The record gives one that runs downhill from the gas if there is one, and otherwise the lowest, preferring those without side reactions. Each saddle has a negative curvature in DFT, and was followed down on both sides. A lower path, or another reaction altogether, may exist. Any barrier between the gas and the path's start wasn't searched for in DFT. Beside those counts, a second search from 31 new starts, with another learned potential, offered DFT two further paths. The path that is given came from it. The lowest product was also sought by a second search, from new starts.", "zero_point_terms": "They are harmonic, from the vibrations of 10 atoms at and around the reacting bonds, with all the others held. DFT's are from central differences of 0.03 Å, which soften the turning of an X–H, so that a free H₂'s or HF's reads up to about 200i cm⁻¹. "}, "known_errors": ["This sort of step hasn't been checked against measurements. Where 17 saddles from the same search were set against experiments, mostly for small molecules on silicon and metals, r²SCAN+rVV10's energy from the gas was off by 0.38 eV on average (70% of their mean size), and too low in 16. These checks, and any counts of repeated searches, are from calculations in our DFT code, another code. The quickest 26 of 28 steps that were searched afresh in both codes had the same sort of outcome, though in one a search found only a part of the path. Their r²SCAN+rVV10 barriers and other energies differed by a mean 0.018 eV (under 2%), and by at most 0.05 eV but for two reaction energies (0.13 and 0.28 eV), whose searches probably found different products. The other 2 weren't compared.", "In a random 44 steps with a whole barrier, a harder search from another seed moved that by a mean 0.04 eV (3%), and lowered no highest saddle by over 0.05 eV, but in two it found only a barrier 0.3 or 0.5 eV (5 or 48%) higher. Of eight with a partial or stray path, it lowered one by 1.05 eV (75% of those barriers' mean). Of 11 with no barrier, it gave a saddle in one. ", "Energies are electronic ones, extrapolated to no smearing, with no zero-point, thermal or entropy terms and no spin–orbit coupling. They hold for this slab and coverage, and the slab's size wasn't varied for this case."], "doubts": ["Some of these results are doubtful; see the notes after them."], "reacting_bonds": {"mechanism_searched": "The molecule's F goes to Ga. Its H goes to NH₂, which leaves as NH₃.", "site_and_mechanism": "over two bonded atoms", "bonds_to_form": ["Ga85–F145", "N97–H146"], "bonds_to_break": ["F145–H146"], "bonds_free_to_break_or_stay": ["N97–Ga85"]}, "outcome": "One saddle was found on the path.", "values": [{"quantity": "barrier, for a later part of the step", "definition": "The energy of the saddle less that of the path's start.", "eV": {"r²SCAN+rVV10": 0.54, "HSE06-D3(BJ)": 0.6, "rev-vdW-DF2": 0.57, "RPBE": 0.62}, "agreement": "The slab's 3 methods with dispersion span 0.06 eV, or 11% of r²SCAN+rVV10's value.", "zero_point_term_to_add_eV": {"r²SCAN+rVV10": 0.02}}, {"quantity": "saddle's energy from the gas, for a later part of the step", "definition": "The energy of the saddle less that of the reactants apart. It's negative where the saddle lies below the gas's level.", "eV": {"r²SCAN+rVV10": -0.65, "HSE06-D3(BJ)": -0.5, "rev-vdW-DF2": -0.55, "RPBE": -0.11}, "agreement": "The slab's 3 methods with dispersion agree on the sign, and span 0.15 eV, or 23% of r²SCAN+rVV10's value. RPBE, without dispersion, has the same sign as r²SCAN+rVV10.", "zero_point_term_to_add_eV": {"r²SCAN+rVV10": 0.14}}, {"quantity": "reverse barrier, for a part of the step", "definition": "The energy of the saddle less that of the path's end.", "eV": {"r²SCAN+rVV10": 0.72, "HSE06-D3(BJ)": 0.76, "rev-vdW-DF2": 0.73, "RPBE": 0.99}, "agreement": "The slab's 3 methods with dispersion span 0.04 eV, or 6% of r²SCAN+rVV10's value.", "zero_point_term_to_add_eV": {"r²SCAN+rVV10": 0.04}}, {"quantity": "adsorption energy", "definition": "The energy of the adsorbed complex less that of the reactants apart. It's negative where the gas binds, before it reacts. Only places near the reacting sites were searched.", "eV": {"r²SCAN+rVV10": -0.66, "HSE06-D3(BJ)": -0.58, "rev-vdW-DF2": -0.58, "RPBE": -0.28}, "agreement": "The slab's 3 methods with dispersion agree on the sign, and span 0.08 eV, or 12% of r²SCAN+rVV10's value. RPBE, without dispersion, has the same sign as r²SCAN+rVV10.", "zero_point_term_to_add_eV": {"r²SCAN+rVV10": 0.05}}, {"quantity": "reaction energy", "definition": "The energy of the products apart less that of the reactants apart. It's negative where the step releases energy. The surface after was relaxed from this path's end, and may not be in its lowest form.", "eV": {"r²SCAN+rVV10": -0.94, "HSE06-D3(BJ)": -0.84, "rev-vdW-DF2": -0.9, "RPBE": -1.08}, "agreement": "The slab's 3 methods with dispersion agree on the sign, and span 0.10 eV, or 11% of r²SCAN+rVV10's value. RPBE, without dispersion, has the same sign as r²SCAN+rVV10.", "zero_point_term_to_add_eV": {"r²SCAN+rVV10": 0.03}}, {"quantity": "reaction energy before anything leaves", "definition": "The energy of the path's end less that of the reactants apart.", "eV": {"r²SCAN+rVV10": -1.37, "HSE06-D3(BJ)": -1.26, "rev-vdW-DF2": -1.28, "RPBE": -1.09}, "agreement": "The slab's 3 methods with dispersion agree on the sign, and span 0.11 eV, or 8% of r²SCAN+rVV10's value. RPBE, without dispersion, has the same sign as r²SCAN+rVV10.", "zero_point_term_to_add_eV": {"r²SCAN+rVV10": 0.1}}, {"quantity": "desorption energy of what leaves", "definition": "The energy of the products apart less that of the path's end. It includes the surface's relaxation afterwards, and no barrier to it was searched for.", "eV": {"r²SCAN+rVV10": 0.43, "HSE06-D3(BJ)": 0.42, "rev-vdW-DF2": 0.38, "RPBE": 0.01}, "agreement": "The slab's 3 methods with dispersion agree on the sign, and span 0.05 eV, or 12% of r²SCAN+rVV10's value.", "zero_point_term_to_add_eV": {"r²SCAN+rVV10": -0.07}}], "notes": ["A separate search over sites and conformers found no product of this equation alone that lies more than 0.05 eV below this path's.", "No rate is given, since the barrier or the vibrations that were calculated don't support one."], "states": {"about": "All of these are r²SCAN+rVV10's, unless a key names another method. An atom's number is its place in the cell, and a bonded neighbour is any atom within about 1.3 times the sum of the covalent radii, which at a saddle can be a mere contact. Energies count from the surface before the step, with any arriving gas far away. An imaginary wavenumber is from DFT's curvature along a direction that the optimiser's model gave, so its size is roughly a lower limit. Stiff vibrations are the harmonic ones above 1300 cm⁻¹, of the atoms around the reacting bonds alone. A slab's gap and edges are those of the whole thin slab at its k-points, surface states and underside included, so they aren't the material's own. Where a molecule has no bound empty level, its LUMO is a state of its box. The dipole is the whole cell's, and is positive where its positive end is on top. Bader's charges are from VASP's smooth valence density, in basins that critic2 found, and in tests lay up to 0.23 e from those of our DFT code (about 6% of Si's, and 10% of H's). ", "in_order": [{"state": "the surface before the step", "is": "a minimum", "lengths_Å": {"N97–Ga85": 1.89}, "stiff_vibrations_per_cm": [1574, 3341, 3392, 3513], "bonded_neighbours_Å": {"Ga85": "N97 1.89, N79 1.95, N81 1.96, N91 1.96", "N97": "H98 1.02, H99 1.02, Ga85 1.89"}, "bader_charges_e": {"Ga85": 1.64, "N97": -1.42}, "gap_eV": {"r²SCAN+rVV10": 2.56, "HSE06-D3(BJ)": 3.57}, "band_edges_from_the_vacuum_eV": {"r²SCAN+rVV10": {"highest_filled": -5.09, "lowest_empty": -2.53}, "HSE06-D3(BJ)": {"highest_filled": -5.74, "lowest_empty": -2.17}}, "dipole_e_Å": 0.31}, {"state": "the arriving gas", "is": "a molecule of HF", "lengths_Å": {"F145–H146": 0.92}, "stiff_vibrations_per_cm": [4055], "bonded_neighbours_Å": {"F145": "H146 0.92", "H146": "F145 0.92"}, "bader_charges_e": {"F145": -0.77, "H146": 0.77}, "homo_lumo_gap_eV": {"r²SCAN+rVV10": 9.72, "HSE06-D3(BJ)": 10.73}}, {"state": "the adsorbed complex", "is": "a minimum off the path, the lowest that was found with the gas whole, which may lie at another site", "energy_eV": -0.66, "lengths_Å": {"F145–H146": 1.04, "H146–N112": 1.43, "H146–Ga90": 2.6}, "stiff_vibrations_per_cm": [1596, 1900, 3340, 3423, 3495], "bonded_neighbours_Å": {"Ga90": "N112 1.92, N79 1.94, N84 1.94, N96 1.95", "N112": "H114 1.02, H113 1.02, Ga90 1.92", "F145": "H146 1.04", "H146": "F145 1.04"}, "bader_charges_e": {"Ga90": 1.65, "N112": -1.41, "F145": -0.81, "H146": 0.68, "sum over the atoms from the gas": -0.14}, "gap_eV": {"r²SCAN+rVV10": 2.57, "HSE06-D3(BJ)": 3.58}, "dipole_e_Å": 0.02}, {"state": "the path's start", "is": "a minimum", "energy_eV": -1.18, "lengths_Å": {"Ga85–F145": 3.64, "N97–H146": 1.09, "F145–H146": 1.45, "N97–Ga85": 1.97}, "stiff_vibrations_per_cm": [1398, 1631, 1675, 2294, 3091, 3330, 3502], "bonded_neighbours_Å": {"Ga85": "N81 1.93, N79 1.93, N91 1.94, N97 1.97", "N97": "H98 1.02, H99 1.04, H146 1.09, Ga85 1.97", "F145": "none", "H146": "N97 1.09"}, "bader_charges_e": {"Ga85": 1.65, "N97": -1.41, "F145": -0.82, "H146": 0.59, "sum over the atoms from the gas": -0.24}, "gap_eV": {"r²SCAN+rVV10": 2.57, "HSE06-D3(BJ)": 3.58}, "dipole_e_Å": 0.13}, {"state": "the saddle", "is": "a saddle", "energy_eV": -0.65, "lengths_Å": {"Ga85–F145": 2.43, "N97–H146": 1.02, "F145–H146": 1.79, "N97–Ga85": 2.04}, "angles_deg": {"H146–F145–Ga85": 69, "N97–Ga85–F145": 66, "F145–H146–N97": 119, "Ga85–N97–H146": 101}, "stiff_vibrations_per_cm": [1578, 1685, 2890, 3309, 3366, 3514], "bonded_neighbours_Å": {"Ga85": "N81 1.96, N79 1.96, N91 1.98, N97 2.04", "N97": "H98 1.02, H146 1.02, H99 1.05, Ga85 2.04", "F145": "none", "H146": "N97 1.02"}, "bader_charges_e": {"Ga85": 1.7, "N97": -1.38, "F145": -0.83, "H146": 0.53}, "gap_eV": {"r²SCAN+rVV10": 2.55, "HSE06-D3(BJ)": 3.56}, "dipole_e_Å": 0.35}, {"state": "the path's end", "is": "a minimum", "energy_eV": -1.37, "lengths_Å": {"Ga85–F145": 1.84, "N97–H146": 1.01, "F145–H146": 3.65, "N97–Ga85": 3.7}, "stiff_vibrations_per_cm": [1655, 1661, 3274, 3405, 3521, 3557], "bonded_neighbours_Å": {"Ga85": "F145 1.84, N81 1.91, N79 1.92, N91 1.93", "N97": "H146 1.01, H98 1.02, H99 1.02", "F145": "Ga85 1.84", "H146": "N97 1.01"}, "bader_charges_e": {"Ga85": 1.72, "N97": -1.3, "F145": -0.78, "H146": 0.43}, "gap_eV": {"r²SCAN+rVV10": 2.56, "HSE06-D3(BJ)": 3.57}, "dipole_e_Å": 0.32}, {"state": "the surface after the step", "is": "a minimum", "lengths_Å": {"Ga85–F145": 1.82}, "stiff_vibrations_per_cm": [3339], "bonded_neighbours_Å": {"Ga85": "F145 1.82, N79 1.92, N81 1.92, N91 1.93", "F145": "Ga85 1.82"}, "bader_charges_e": {"Ga85": 1.73, "F145": -0.77}, "gap_eV": {"r²SCAN+rVV10": 2.56, "HSE06-D3(BJ)": 3.57}, "band_edges_from_the_vacuum_eV": {"r²SCAN+rVV10": {"highest_filled": -5.39, "lowest_empty": -2.83}, "HSE06-D3(BJ)": {"highest_filled": -6.05, "lowest_empty": -2.48}}, "dipole_e_Å": 0.15}, {"state": "the leaving gas", "is": "a molecule of NH₃", "lengths_Å": {"N97–H146": 1.01}, "stiff_vibrations_per_cm": [1663, 1666, 3450, 3570, 3574], "bonded_neighbours_Å": {"N97": "H99 1.01, H146 1.01, H98 1.01", "H146": "N97 1.01"}, "bader_charges_e": {"N97": -1.23, "H146": 0.42}, "homo_lumo_gap_eV": {"r²SCAN+rVV10": 6.21, "HSE06-D3(BJ)": 6.76}}]}, "structures": {"about": "Positions in Å of the reacting groups and the atoms that hold them, with the vacuum along +z. The minima and saddles are r²SCAN+rVV10's. The slab is periodic in its plane, so two bonded atoms may be printed a cell apart.", "the path's start": "N79 -3.41 6.26 16.65; N81 -0.61 7.77 16.66; Ga85 -2.31 7.57 17.54; N91 -3.23 9.28 17.49; N97 -2.19 7.04 19.44; H98 -2.25 7.84 20.06; H99 -2.99 6.41 19.64; F145 0.04 5.87 19.74; H146 -1.25 6.54 19.65", "the saddle": "N79 -3.39 6.26 16.71; N81 -0.63 7.78 16.69; Ga85 -2.30 7.57 17.69; N91 -3.22 9.30 17.44; N97 -2.90 7.52 19.64; H98 -3.30 8.38 20.01; H99 -3.59 6.73 19.77; F145 -0.73 6.46 19.19; H146 -2.03 7.26 20.12", "the path's end": "N79 -3.41 6.25 16.62; N81 -0.59 7.78 16.62; Ga85 -2.30 7.56 17.46; N91 -3.22 9.27 17.50; N97 -3.97 8.93 20.47; H98 -4.95 8.68 20.36; H99 -3.41 8.09 20.33; F145 -2.02 6.99 19.19; H146 -3.83 9.23 21.43"}, "notes_on_the_results": {"doubts": ["At the path's start F145–H146 parted already. No saddle was located for that, and one may lie higher.", "One of the potential's lowest adsorbed complexes reacted as DFT relaxed it, by this step or another, so there may be a way with no barrier."]}, "run_times": ["search for the step's paths with the learned potential PET-MAD and D3(BJ) (146 atoms): 6,415 s on 16 vCPUs (AMD EPYC).", "starts for a second search with the learned potential PET-MAD and D3(BJ) (146 atoms): 405 s on 8 vCPUs (AMD EPYC).", "searches for saddles and their ends with a learned potential, and not DFT (146 atoms): 56 s on one shared H100.", "single points on a second search's paths with the learned potential PET-MAD and D3(BJ) (146 atoms): 235 s on 4 vCPUs (AMD EPYC).", "r²SCAN+rVV10 relaxation in VASP, with the learned potential PET-MAD choosing the steps (144 atoms): 1,279 s on 16 vCPUs (AMD EPYC).", "r²SCAN+rVV10 single point in VASP, after a rough start in RPBE, 13 runs (142 to 146 atoms): 294 to 826 s each on 32 vCPUs (AMD EPYC, Intel Xeon).", "r²SCAN+rVV10 relaxation of a molecule in VASP, with the learned potential PET-MAD choosing the steps, 3 runs (2 to 4 atoms): 79 to 112 s each on 8 vCPUs (AMD EPYC).", "r²SCAN+rVV10 single point of a molecule in VASP, after a rough start in RPBE, 3 runs (2 to 4 atoms): 94 to 98 s each on 8 vCPUs (AMD EPYC, Intel Xeon).", "r²SCAN+rVV10 search for saddles and their ends in VASP, with the learned potential PET-MAD choosing the steps (146 atoms): 9,950 s on 32 vCPUs (AMD EPYC).", "r²SCAN+rVV10 relaxation in VASP, with the learned potential PET-MAD choosing the steps, 9 runs (142 to 146 atoms): 476 to 1,521 s each on 32 vCPUs (AMD EPYC, Intel Xeon).", "search for the lowest product with the learned potential PET-MAD and D3(BJ) (146 atoms): 474 s on 16 vCPUs (AMD EPYC).", "first guesses at the step's saddles with the learned potential PET-MAD and D3(BJ) (146 atoms): 512 s on 16 vCPUs (AMD EPYC).", "relaxations with a learned potential, and not DFT (142 atoms): 20 s on one shared H100.", "checks of the proposed structures with the learned potential PET-MAD and D3(BJ) (146 atoms): 29 s on 8 vCPUs (AMD EPYC).", "relaxations with the learned potential PET-MAD and D3(BJ) (142 atoms): 47 s on 8 vCPUs (Intel Xeon).", "rev-vdW-DF2 single point of a molecule in VASP, after a rough start in RPBE, 2 runs (2 to 4 atoms): 16 to 34 s each on 8 vCPUs (AMD EPYC).", "RPBE single point of a molecule in VASP, after a rough start in RPBE, 2 runs (2 to 4 atoms): 9 to 20 s each on 8 vCPUs (AMD EPYC).", "HSE06-D3(BJ) single point of a molecule in VASP, after a rough start in RPBE, 2 runs (2 to 4 atoms): 13 to 30 s each on 8 vCPUs (AMD EPYC).", "rev-vdW-DF2 single point in VASP, after a rough start in RPBE, 6 runs (142 to 146 atoms): 240 to 498 s each on 16 vCPUs (AMD EPYC, Intel Xeon).", "RPBE single point in VASP, after a rough start in RPBE, 6 runs (142 to 146 atoms): 249 to 395 s each on 16 vCPUs (AMD EPYC).", "HSE06-D3(BJ) single point in VASP, after a rough start in RPBE, 6 runs (142 to 146 atoms): 759 to 1,081 s each on 32 vCPUs (AMD EPYC, Intel Xeon).", "r²SCAN+rVV10 force constants by finite differences in VASP, 6 runs (142 to 146 atoms): 3,004 to 14,411 s each on 32 vCPUs (AMD EPYC, Intel Xeon).", "r²SCAN+rVV10 force constants by finite differences in VASP, 2 runs (2 to 4 atoms): 232 to 263 s each on 8 vCPUs (AMD EPYC)."]}